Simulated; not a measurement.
{"formula": "RbLi(BH4)2", "space_group": "Cmc2_1", "property": "shifts of the vibrations at Γ with pressure", "method": {"name": "harmonic modes at Γ, from force constants by perturbation theory in r²SCAN, in cells with 2% less and more volume, with the shape and atoms relaxed", "program": "The DFT code, with our own scripts for the modes and their slopes", "known_error": "In our tests on 14 insulators without moments, half of 62 measured slopes, all under 10 cm⁻¹ per GPa, were met within 0.4, and nine in ten within 1.1."}, "notes": ["A Grüneisen parameter is −d ln ν/d ln V, and a slope is that times the frequency over the bulk modulus, both at zero pressure and 0 K.", "A line whose frequency is imaginary or zero is given no shift.", "In our tests, two codes' Grüneisen parameters differed by up to 0.15 for lines above 170 cm⁻¹, and mostly by up to 0.4 for those from 90 to 150, and none under 90 was compared. For a line near 90 cm⁻¹ that pressure softens fast, they were −5.9 and −4.4.", "Polar modes are taken at their transverse frequencies.", "A negative frequency is an imaginary one.", "Wavevectors q are in the reciprocal axes of the conventional cell. After ≡ comes the shortest equivalent one.", "The remaining notes are on the crystal's structure and ground state.", "The gap in r²SCAN is typically 20 to 30% too narrow, by our tests."], "caution": "Some of these results are doubtful; see the notes after them.", "structure": {"cell": {"a": 4.5, "b": 14.2, "c": 7.838}, "sites": [["Rb", "4a", 0, 0.1269, 0], ["Li", "4a", 0, 0.3961, 0.0558], ["B", "4a", 0, 0.1881, 0.5843], ["B", "4a", 0, 0.4845, 0.7778], ["H", "4a", 0, 0.102, 0.5759], ["H", "4a", 0, 0.2218, 0.4412], ["H", "4a", 0, 0.4306, 0.3028], ["H", "4a", 0, 0.4692, 0.6246], ["H", "8b", 0.2191, 0.2133, 0.6648], ["H", "8b", 0.2239, 0.4505, 0.839]], "relaxed_in": "r²SCAN", "starting_structure": "a calculated one from the Materials Cloud three-dimensional crystals database, as copied in the data set Massive Atomic Diversity"}, "values": {"highest_mode_slope_cm-1_per_GPa": null, "highest_mode_gruneisen_parameter": null, "least_gruneisen_parameter_of_modes_from_50_cm-1": null, "modes": [{"frequency_cm-1": -71, "symmetry": "B1", "allowed_in": "Raman and infrared", "gruneisen_parameter": null, "slope_cm-1_per_GPa": null, "kinetic_energy_and_motion": "H 77%, Li 21%; turns BH₄ groups"}, {"frequency_cm-1": -59, "symmetry": "A2", "allowed_in": "Raman", "gruneisen_parameter": null, "slope_cm-1_per_GPa": null, "kinetic_energy_and_motion": "H 57%, Li 36%"}, {"frequency_cm-1": 61, "symmetry": "A2", "allowed_in": "Raman", "gruneisen_parameter": null, "slope_cm-1_per_GPa": null, "kinetic_energy_and_motion": "Rb 97%"}, {"frequency_cm-1": 64, "symmetry": "B2", "allowed_in": "Raman and infrared", "gruneisen_parameter": null, "slope_cm-1_per_GPa": null, "kinetic_energy_and_motion": "Rb 99%"}, {"frequency_cm-1": 65, "symmetry": "A1", "allowed_in": "Raman and infrared", "gruneisen_parameter": null, "slope_cm-1_per_GPa": null, "kinetic_energy_and_motion": "Rb 95%"}, {"frequency_cm-1": 95, "symmetry": "A1", "allowed_in": "Raman and infrared", "gruneisen_parameter": null, "slope_cm-1_per_GPa": null, "kinetic_energy_and_motion": "B 43%, Rb 28%, H 16%; shifts BH₄ groups"}, {"frequency_cm-1": 118, "symmetry": "B1", "allowed_in": "Raman and infrared", "gruneisen_parameter": null, "slope_cm-1_per_GPa": null, "kinetic_energy_and_motion": "B 40%, Rb 27%, H 21%"}, {"frequency_cm-1": 118, "symmetry": "B2", "allowed_in": "Raman and infrared", "gruneisen_parameter": null, "slope_cm-1_per_GPa": null, "kinetic_energy_and_motion": "B 46%, Rb 28%, H 18%; shifts BH₄ groups"}, {"frequency_cm-1": 139, "symmetry": "B1", "allowed_in": "Raman and infrared", "gruneisen_parameter": null, "slope_cm-1_per_GPa": null, "kinetic_energy_and_motion": "B 44%, H 41%, Li 15%; shifts BH₄ groups"}, {"frequency_cm-1": 140, "symmetry": "A2", "allowed_in": "Raman", "gruneisen_parameter": null, "slope_cm-1_per_GPa": null, "kinetic_energy_and_motion": "B 47%, H 35%, Li 18%; shifts BH₄ groups"}, {"frequency_cm-1": 153, "symmetry": "A1", "allowed_in": "Raman and infrared", "gruneisen_parameter": null, "slope_cm-1_per_GPa": null, "kinetic_energy_and_motion": "B 61%, H 33%; shifts BH₄ groups"}, {"frequency_cm-1": 160, "symmetry": "A1", "allowed_in": "Raman and infrared", "gruneisen_parameter": null, "slope_cm-1_per_GPa": null, "kinetic_energy_and_motion": "B 70%, H 26%; shifts BH₄ groups"}, {"frequency_cm-1": 178, "symmetry": "A2", "allowed_in": "Raman", "gruneisen_parameter": null, "slope_cm-1_per_GPa": null, "kinetic_energy_and_motion": "B 62%, H 36%; shifts BH₄ groups"}, {"frequency_cm-1": 182, "symmetry": "B2", "allowed_in": "Raman and infrared", "gruneisen_parameter": null, "slope_cm-1_per_GPa": null, "kinetic_energy_and_motion": "B 64%, H 23%; shifts BH₄ groups"}, {"frequency_cm-1": 193, "symmetry": "A2", "allowed_in": "Raman", "gruneisen_parameter": null, "slope_cm-1_per_GPa": null, "kinetic_energy_and_motion": "H 41%, Li 38%, B 20%"}, {"frequency_cm-1": 197, "symmetry": "B1", "allowed_in": "Raman and infrared", "gruneisen_parameter": null, "slope_cm-1_per_GPa": null, "kinetic_energy_and_motion": "Li 45%, B 27%, H 27%"}, {"frequency_cm-1": 208, "symmetry": "B2", "allowed_in": "Raman and infrared", "gruneisen_parameter": null, "slope_cm-1_per_GPa": null, "kinetic_energy_and_motion": "B 53%, H 32%, Li 15%; shifts BH₄ groups"}, {"frequency_cm-1": 226, "symmetry": "A1", "allowed_in": "Raman and infrared", "gruneisen_parameter": null, "slope_cm-1_per_GPa": null, "kinetic_energy_and_motion": "B 57%, Li 25%, H 18%; shifts BH₄ groups"}, {"frequency_cm-1": 249, "symmetry": "B2", "allowed_in": "Raman and infrared", "gruneisen_parameter": null, "slope_cm-1_per_GPa": null, "kinetic_energy_and_motion": "B 45%, H 27%, Li 27%; shifts BH₄ groups"}, {"frequency_cm-1": 272, "symmetry": "A1", "allowed_in": "Raman and infrared", "gruneisen_parameter": null, "slope_cm-1_per_GPa": null, "kinetic_energy_and_motion": "Li 70%"}, {"frequency_cm-1": 291, "symmetry": "B1", "allowed_in": "Raman and infrared", "gruneisen_parameter": null, "slope_cm-1_per_GPa": null, "kinetic_energy_and_motion": "H 96%; turns BH₄ groups"}, {"frequency_cm-1": 296, "symmetry": "A1", "allowed_in": "Raman and infrared", "gruneisen_parameter": null, "slope_cm-1_per_GPa": null, "kinetic_energy_and_motion": "H 71%, Li 18%; turns BH₄ groups"}, {"frequency_cm-1": 297, "symmetry": "A2", "allowed_in": "Raman", "gruneisen_parameter": null, "slope_cm-1_per_GPa": null, "kinetic_energy_and_motion": "H 97%; turns BH₄ groups"}, {"frequency_cm-1": 298, "symmetry": "B2", "allowed_in": "Raman and infrared", "gruneisen_parameter": null, "slope_cm-1_per_GPa": null, "kinetic_energy_and_motion": "Li 58%, H 25%, B 16%"}, {"frequency_cm-1": 318, "symmetry": "B2", "allowed_in": "Raman and infrared", "gruneisen_parameter": null, "slope_cm-1_per_GPa": null, "kinetic_energy_and_motion": "H 57%, Li 25%, B 18%"}, {"frequency_cm-1": 323, "symmetry": "A2", "allowed_in": "Raman", "gruneisen_parameter": null, "slope_cm-1_per_GPa": null, "kinetic_energy_and_motion": "H 90%; turns BH₄ groups"}, {"frequency_cm-1": 331, "symmetry": "B1", "allowed_in": "Raman and infrared", "gruneisen_parameter": null, "slope_cm-1_per_GPa": null, "kinetic_energy_and_motion": "H 87%; turns BH₄ groups"}, {"frequency_cm-1": 354, "symmetry": "A1", "allowed_in": "Raman and infrared", "gruneisen_parameter": null, "slope_cm-1_per_GPa": null, "kinetic_energy_and_motion": "Li 53%, H 24%, B 23%"}, {"frequency_cm-1": 362, "symmetry": "B2", "allowed_in": "Raman and infrared", "gruneisen_parameter": null, "slope_cm-1_per_GPa": null, "kinetic_energy_and_motion": "Li 45%, B 40%"}, {"frequency_cm-1": 366, "symmetry": "A2", "allowed_in": "Raman", "gruneisen_parameter": null, "slope_cm-1_per_GPa": null, "kinetic_energy_and_motion": "H 92%; turns BH₄ groups"}, {"frequency_cm-1": 410, "symmetry": "B1", "allowed_in": "Raman and infrared", "gruneisen_parameter": null, "slope_cm-1_per_GPa": null, "kinetic_energy_and_motion": "H 95%; turns BH₄ groups"}, {"frequency_cm-1": 468, "symmetry": "A1", "allowed_in": "Raman and infrared", "gruneisen_parameter": null, "slope_cm-1_per_GPa": null, "kinetic_energy_and_motion": "H 91%; turns BH₄ groups"}, {"frequency_cm-1": 494, "symmetry": "B2", "allowed_in": "Raman and infrared", "gruneisen_parameter": null, "slope_cm-1_per_GPa": null, "kinetic_energy_and_motion": "H 95%; turns BH₄ groups"}, {"frequency_cm-1": 1095, "symmetry": "A1", "allowed_in": "Raman and infrared", "gruneisen_parameter": null, "slope_cm-1_per_GPa": null, "kinetic_energy_and_motion": "H 85%, B 15%; bends BH₄ groups"}, {"frequency_cm-1": 1097, "symmetry": "B2", "allowed_in": "Raman and infrared", "gruneisen_parameter": null, "slope_cm-1_per_GPa": null, "kinetic_energy_and_motion": "H 85%; bends BH₄ groups"}, {"frequency_cm-1": 1124, "symmetry": "A2", "allowed_in": "Raman", "gruneisen_parameter": null, "slope_cm-1_per_GPa": null, "kinetic_energy_and_motion": "H 83%, B 17%; bends BH₄ groups"}, {"frequency_cm-1": 1124, "symmetry": "B1", "allowed_in": "Raman and infrared", "gruneisen_parameter": null, "slope_cm-1_per_GPa": null, "kinetic_energy_and_motion": "H 86%; bends BH₄ groups"}, {"frequency_cm-1": 1125, "symmetry": "A1", "allowed_in": "Raman and infrared", "gruneisen_parameter": null, "slope_cm-1_per_GPa": null, "kinetic_energy_and_motion": "H 85%, B 15%; bends BH₄ groups"}, {"frequency_cm-1": 1127, "symmetry": "B2", "allowed_in": "Raman and infrared", "gruneisen_parameter": null, "slope_cm-1_per_GPa": null, "kinetic_energy_and_motion": "H 84%, B 16%; bends BH₄ groups"}, {"frequency_cm-1": 1127, "symmetry": "A2", "allowed_in": "Raman", "gruneisen_parameter": null, "slope_cm-1_per_GPa": null, "kinetic_energy_and_motion": "H 86%; bends BH₄ groups"}, {"frequency_cm-1": 1129, "symmetry": "B1", "allowed_in": "Raman and infrared", "gruneisen_parameter": null, "slope_cm-1_per_GPa": null, "kinetic_energy_and_motion": "H 83%, B 17%; bends BH₄ groups"}, {"frequency_cm-1": 1134, "symmetry": "B2", "allowed_in": "Raman and infrared", "gruneisen_parameter": null, "slope_cm-1_per_GPa": null, "kinetic_energy_and_motion": "H 85%; bends BH₄ groups"}, {"frequency_cm-1": 1134, "symmetry": "A1", "allowed_in": "Raman and infrared", "gruneisen_parameter": null, "slope_cm-1_per_GPa": null, "kinetic_energy_and_motion": "H 85%, B 15%; bends BH₄ groups"}, {"frequency_cm-1": 1194, "symmetry": "A1", "allowed_in": "Raman and infrared", "gruneisen_parameter": null, "slope_cm-1_per_GPa": null, "kinetic_energy_and_motion": "H 84%, B 16%; bends BH₄ groups"}, {"frequency_cm-1": 1202, "symmetry": "B2", "allowed_in": "Raman and infrared", "gruneisen_parameter": null, "slope_cm-1_per_GPa": null, "kinetic_energy_and_motion": "H 85%; bends BH₄ groups"}, {"frequency_cm-1": 1244, "symmetry": "A1", "allowed_in": "Raman and infrared", "gruneisen_parameter": null, "slope_cm-1_per_GPa": null, "kinetic_energy_and_motion": "H 100%; bends BH₄ groups"}, {"frequency_cm-1": 1244, "symmetry": "B2", "allowed_in": "Raman and infrared", "gruneisen_parameter": null, "slope_cm-1_per_GPa": null, "kinetic_energy_and_motion": "H 100%; bends BH₄ groups"}, {"frequency_cm-1": 1254, "symmetry": "B1", "allowed_in": "Raman and infrared", "gruneisen_parameter": null, "slope_cm-1_per_GPa": null, "kinetic_energy_and_motion": "H 100%; bends BH₄ groups"}, {"frequency_cm-1": 1258, "symmetry": "A2", "allowed_in": "Raman", "gruneisen_parameter": null, "slope_cm-1_per_GPa": null, "kinetic_energy_and_motion": "H 100%; bends BH₄ groups"}, {"frequency_cm-1": 1283, "symmetry": "A2", "allowed_in": "Raman", "gruneisen_parameter": null, "slope_cm-1_per_GPa": null, "kinetic_energy_and_motion": "H 100%; bends BH₄ groups"}, {"frequency_cm-1": 1283, "symmetry": "B1", "allowed_in": "Raman and infrared", "gruneisen_parameter": null, "slope_cm-1_per_GPa": null, "kinetic_energy_and_motion": "H 100%; bends BH₄ groups"}, {"frequency_cm-1": 1333, "symmetry": "B2", "allowed_in": "Raman and infrared", "gruneisen_parameter": null, "slope_cm-1_per_GPa": null, "kinetic_energy_and_motion": "H 100%; bends BH₄ groups"}, {"frequency_cm-1": 1334, "symmetry": "A1", "allowed_in": "Raman and infrared", "gruneisen_parameter": null, "slope_cm-1_per_GPa": null, "kinetic_energy_and_motion": "H 100%; bends BH₄ groups"}, {"frequency_cm-1": 2353, "symmetry": "B2", "allowed_in": "Raman and infrared", "gruneisen_parameter": null, "slope_cm-1_per_GPa": null, "kinetic_energy_and_motion": "H 100%; stretches B–H symmetrically"}, {"frequency_cm-1": 2356, "symmetry": "A1", "allowed_in": "Raman and infrared", "gruneisen_parameter": null, "slope_cm-1_per_GPa": null, "kinetic_energy_and_motion": "H 100%; stretches B–H symmetrically"}, {"frequency_cm-1": 2374, "symmetry": "B1", "allowed_in": "Raman and infrared", "gruneisen_parameter": null, "slope_cm-1_per_GPa": null, "kinetic_energy_and_motion": "H 91%; stretches B–H antisymmetrically"}, {"frequency_cm-1": 2374, "symmetry": "A2", "allowed_in": "Raman", "gruneisen_parameter": null, "slope_cm-1_per_GPa": null, "kinetic_energy_and_motion": "H 91%; stretches B–H antisymmetrically"}, {"frequency_cm-1": 2377, "symmetry": "A1", "allowed_in": "Raman and infrared", "gruneisen_parameter": null, "slope_cm-1_per_GPa": null, "kinetic_energy_and_motion": "H 98%; stretches B–H"}, {"frequency_cm-1": 2378, "symmetry": "B2", "allowed_in": "Raman and infrared", "gruneisen_parameter": null, "slope_cm-1_per_GPa": null, "kinetic_energy_and_motion": "H 97%; stretches B–H"}, {"frequency_cm-1": 2386, "symmetry": "B2", "allowed_in": "Raman and infrared", "gruneisen_parameter": null, "slope_cm-1_per_GPa": null, "kinetic_energy_and_motion": "H 92%; stretches B–H antisymmetrically"}, {"frequency_cm-1": 2391, "symmetry": "A1", "allowed_in": "Raman and infrared", "gruneisen_parameter": null, "slope_cm-1_per_GPa": null, "kinetic_energy_and_motion": "H 91%; stretches B–H antisymmetrically"}, {"frequency_cm-1": 2408, "symmetry": "A1", "allowed_in": "Raman and infrared", "gruneisen_parameter": null, "slope_cm-1_per_GPa": null, "kinetic_energy_and_motion": "H 91%; stretches B–H antisymmetrically"}, {"frequency_cm-1": 2416, "symmetry": "A1", "allowed_in": "Raman and infrared", "gruneisen_parameter": null, "slope_cm-1_per_GPa": null, "kinetic_energy_and_motion": "H 90%; stretches B–H antisymmetrically"}, {"frequency_cm-1": 2424, "symmetry": "B2", "allowed_in": "Raman and infrared", "gruneisen_parameter": null, "slope_cm-1_per_GPa": null, "kinetic_energy_and_motion": "H 92%; stretches B–H antisymmetrically"}, {"frequency_cm-1": 2438, "symmetry": "B2", "allowed_in": "Raman and infrared", "gruneisen_parameter": null, "slope_cm-1_per_GPa": null, "kinetic_energy_and_motion": "H 91%; stretches B–H antisymmetrically"}, {"frequency_cm-1": 2439, "symmetry": "A1", "allowed_in": "Raman and infrared", "gruneisen_parameter": null, "slope_cm-1_per_GPa": null, "kinetic_energy_and_motion": "H 92%; stretches B–H antisymmetrically"}, {"frequency_cm-1": 2456, "symmetry": "A2", "allowed_in": "Raman", "gruneisen_parameter": null, "slope_cm-1_per_GPa": null, "kinetic_energy_and_motion": "H 90%; stretches B–H antisymmetrically"}, {"frequency_cm-1": 2456, "symmetry": "B1", "allowed_in": "Raman and infrared", "gruneisen_parameter": null, "slope_cm-1_per_GPa": null, "kinetic_energy_and_motion": "H 90%; stretches B–H antisymmetrically"}, {"frequency_cm-1": 2456, "symmetry": "B2", "allowed_in": "Raman and infrared", "gruneisen_parameter": null, "slope_cm-1_per_GPa": null, "kinetic_energy_and_motion": "H 91%; stretches B–H antisymmetrically"}], "bulk_modulus_GPa": 16, "percent_change_of_axes_for_1_percent_of_volume": {"a": 0.21, "b": 0.5, "c": 0.29}}, "ground_state": {"method": "r²SCAN", "program": "dft", "energy_above_hull_meV_per_atom": 9, "magnetic_order": "none"}, "notes_on_the_results": {"notes": ["Those differ slightly, which adds to the error of any difference between the runs, and can by itself fail a check.", "An imaginary frequency means that in r²SCAN the crystal would distort along that vibration. Moving the atoms along the vibration at 71i cm⁻¹ would lower the space group to Cc.", "No shift counts as a value, since the structure is unstable as calculated.", "Its harmonic spectrum, by frozen waves, has a mode of 77i cm⁻¹ at the zone-boundary point q = (1, 0, 0) ≡ (0, 1, 0), so the crystal may distort at 0 K, and all of this is for the undistorted structure.", "The remaining notes are on the crystal's structure and ground state.", "The crystal lies 9 meV per atom above another structure of this formula, one built by analogy with a form of KLiB₂H₈, in space group Pnma."]}, "run_times": {"this_property": ["r²SCAN relaxation in a fixed cell, 8 runs (24 atoms, 160 k-points): from 10 s (1 step) to 22 s (5 steps) on 16 vCPUs (AMD EPYC), summing to 2.0 min.", "r²SCAN DFPT Γ-point phonons with their ground state, 2 runs (24 atoms, 45 k-points): 2.6 to 2.8 min each on 16 vCPUs (Intel Xeon).", "r²SCAN DFPT Γ-point phonons with their ground state (24 atoms, 45 k-points): 56 s on 16 vCPUs (Intel Xeon).", "Together these used 2.2 vCPU-hours."]}}